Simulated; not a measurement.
{"formula": "ZnNiGaO4", "space_group": "C2/c", "property": "a calculation that gave no result", "of": {"calculation": "magnetocrystalline anisotropy", "settings": {"functional": "r2SCAN", "self-consistent": false}}, "method": {"name": "magnetocrystalline anisotropy, for the crystal as relaxed in r²SCAN+U (U = 2.4 eV on Ni)", "program": "dft"}, "notes": ["The remaining notes are on the crystal's structure and ground state.", "In our tests on oxides, the gap in r²SCAN with a U missed measured ones by 0.5 eV on average, and was about as often too wide as too narrow.", "r²SCAN+U can choose the wrong magnetic order, or give one to a crystal that really has none.", "With a U, an order of the d orbitals can distort a crystal far more than it really does."], "caution": "The crystal's structure or ground state is in some doubt; see the notes after the results.", "structure": {"cell": {"a": 8.136, "b": 8.109, "c": 5.897, "beta": 133.43}, "sites": [["Zn", "4e", 0, 0.38, 0.25], ["Ni", "4c", 0.25, 0.25, 0], ["Ga", "4a", 0, 0, 0], ["O", "8f", 0.0126, 0.2402, 0.9914], ["O", "8f", 0.2262, 0.0154, 0.9675]], "relaxed_in": "r²SCAN+U (U = 2.4 eV on Ni)", "starting_structure": "a calculated one from the Alexandria database"}, "ground_state": {"method": "r²SCAN+U", "program": "dft", "energy_above_hull_meV_per_atom": 2, "magnetic_order": "antiferromagnetic", "kind_of_order_is_decided_in_this_method": false}, "notes_on_the_results": {"notes": ["The anisotropy is not settled, since second variation couldn't be solved, and self-consistent runs alone aren't made for an order of so low a symmetry. The finest k-mesh has 75 points, with a smearing of 0.05 eV.", "The remaining notes are on the crystal's structure and ground state.", "The crystal's relaxation began in space group Imma with 14 atoms in the primitive cell, and didn't keep that symmetry.", "The magnetic order is undecided, since the lowest states are too close to rank with confidence.", "The gap depends on the order: in r²SCAN+U and on the same k-points, another state, with a net moment of 1.0 μB per formula unit, has a gap that is 0.14 eV narrower.", "Against the structure on which the magnetic orders were first compared, the lowest one's relaxation strains the crystal by up to 3.0% and shifts atoms by up to 0.07 Å."]}, "run_times": {"this_calculation": ["r²SCAN single point with force-theorem magnetic anisotropy, stopped by an error (28 atoms, 75 k-points, spin-polarised): 3.2 min on 16 vCPUs (AMD EPYC).", "r²SCAN single point (28 atoms, 75 k-points, spin-polarised): 1.7 min on 16 vCPUs (AMD EPYC).", "pymatgen, Ewald sums of magnetic dipoles: 1 s on 4 vCPUs (AMD EPYC).", "Together these used 78 vCPU-minutes."]}}